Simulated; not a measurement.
{"step": "AlH2(EtCp)* → AlH2* + (EtCp)*", "abbreviations": {"EtCp": "ethylcyclopentadienyl, C7H9"}, "face": "Ni₂Al₃(10-11)", "about": "Part of a network of reactions for the thermal atomic layer deposition of Ni2Al3 on itself. The slab was cut from the crystal at rev-vdW-DF2's lattice (a = 4.023, c = 4.895 Å), and is 8.5 Å thick, with its lowest 56% of atoms held and Al outermost. In rev-vdW-DF2 it had the lowest surface energy of 27 endings of 9 low-index faces that aren't polar, each in its smallest cell, at chemical potentials midway between those of the film's equilibria with its two neighbouring solids. In rev-vdW-DF2's tests of this slab with Cl, CO and an adatom, a finer k-mesh than the energies' moved an energy of adsorption by up to 0.01 eV (0.9%), a wider cell (where the site was the same) by 0.01 eV (0.9%), and more held layers by 0.04 eV (2.9%), where the percentages are of those energies' mean size.", "method": "Plane-wave PAW DFT in our DFT code. rev-vdW-DF2 made the structures and vibrations, from starts that learned potentials proposed, and r²SCAN+rVV10, optB88-vdW and RPBE are single points on those structures. optB88-vdW is close kin to rev-vdW-DF2, so their agreement shows little, and RPBE has no dispersion, so it binds large fragments too weakly. A star marks what is adsorbed. Each fragment is alone in its cell on a clean face, where a film that grows is crowded and rough. Energies are electronic, with no zero-point energy unless they say so. The slab is Al60Ni30, with its lowest 50 atoms held, in a cell of 1.21 nm² by 27.5 Å, with a dipole correction. Its k-mesh is 2×2 shifted for structures and 3×3 for energies, which are extrapolated from a Gaussian smearing of 0.2 eV. Each energy had a search for lower electronic states. rev-vdW-DF2's also tested for a magnet, and the other methods have spin only where it found one. Wavenumbers are with the slab held still, so by the reduced mass the stretch of a bond to one of its atoms is too low, by up to about half where that atom is much the lighter. Reactants and products are each at their lowest found, and apart, from runs that aren't among those timed here. Free molecules and solids were relaxed in rev-vdW-DF2 too, in cells and meshes of their own, and each method has one cutoff for them and the slab. Atoms count as bonded within 1.22 times the sum of their covalent radii plus 0.1 Å, and hollows of different stacking aren't told apart.", "search": "The learned potential PET-MAD began 32 scans, and refined the lowest, which it also tried at 24 other places. Another learned potential climbed from 32 copies of the lowest tops. DFT tried 3 of the lowest paths, and a lower one may exist. Moves between sites and conformers are taken to be faster than the step. One calculator jumped between all these structures, which is the likely cause of any warning on its trajectory's energy.", "known_errors": ["Against 15 barriers of small molecules on Ru, Rh, Ir and NiAl, derived from measurements (three are those of functionals that match molecular beams, one of them RPBE), the mean absolute error was 0.41 eV (46% of the mean size) in rev-vdW-DF2, 0.50 (55%) in r²SCAN+rVV10, 0.35 (39%) in optB88-vdW and 0.16 (18%) in RPBE. On average rev-vdW-DF2 put the 7 from the gas 0.56 eV (77%) too low, the 5 splittings on the surface 0.29 eV (31%) too low and the 3 recombinations 0.28 eV (22%) too high. In rev-vdW-DF2, 29 differences between them of over 0.2 eV (0.87 on average) were 58% off, and 86% had the right sign. So rev-vdW-DF2 missed our pass mark (0.2 eV and 25%, with differences under 50% off and 85% right in sign). RPBE met it. Trends between faces are barely tested. No measured case had a halogen, a precursor or a large ligand, or was on Mo or a silicide.", "In all 26 whole reactions that were checked against tabulated enthalpies (of metal halides, carbonyls and RuO₄), all four methods put the way from the gaseous precursor to the film too far uphill, by a mean 1.6 to 1.9 eV a molecule (47% to 57% of the mean size). Their spread doesn't show this error, and how it's shared among the steps is unknown.", "A random 162 steps were searched again on PET-MAD alone, about three times as hard and from another seed. In rev-vdW-DF2 its top was over 0.1 eV lower (about 14% of a typical barrier) in 24, and that much higher in 11. Only 10 of the lower ones were converged saddles that lead to the products, and those were at most 0.5 eV lower.", "As a test of the program alone, VASP made r²SCAN+rVV10 single points on the same structures for 1099 steps of smaller fragments without spin. Its barriers differed from our DFT code's by a mean 0.004 eV (0.6% of their mean size), and by at most 0.03."], "outcome": "The top is a saddle that was converged on DFT's forces, with a negative curvature along its mode. DFT relaxations from its two sides gave the structures before and after it. Those could stop at 0.05 eV/Å, so either may be a shelf and no true minimum.", "top_above_the_reactants_eV": {"rev-vdW-DF2": 0.49, "r²SCAN+rVV10": 0.63, "optB88-vdW": 0.43, "RPBE": -0.1, "range": "0.73 eV, 177% of their mean size (0.20 eV without RPBE)"}, "top_above_the_free_molecule_eV": {"rev-vdW-DF2": -1.96, "r²SCAN+rVV10": -2.1, "optB88-vdW": -2.03, "RPBE": -0.93, "range": "1.17 eV, 67% of their mean size (0.14 eV without RPBE)", "signs": "agree"}, "reaction_energy_eV": {"rev-vdW-DF2": -0.54, "r²SCAN+rVV10": -0.4, "optB88-vdW": -0.56, "RPBE": -0.83, "range": "0.43 eV, 74% of their mean size (0.16 eV without RPBE)", "signs": "agree"}, "rates": {"about": "By transition-state theory, at kT/h over the highest in free energy of the top and the two sides, with no tunnelling, diffusion or count of equivalent paths. Where two fragments meet, a constant is per site, and is to be multiplied by both coverages. The adsorbate's atoms vibrate harmonically on a rigid slab, with imaginary modes and those under 50 cm⁻¹ raised to that, which understates the entropy of what is loosely bound.", "°C": [200, 300, 400], "forward": {"rev-vdW-DF2_zero_point_change_to_the_top_eV": 0.02, "rev-vdW-DF2_prefactor_over_the_top_at_300_°C_per_s": "1.3e+15", "log10_rate_constant_per_s": {"rev-vdW-DF2": [9.6, 10.7, 11.4], "r²SCAN+rVV10": [8.1, 9.4, 10.4], "optB88-vdW": [10.2, 11.2, 11.9], "RPBE": [13.0, 13.1, 13.1], "range": [4.9, 3.7, 2.7], "range_without_RPBE": [2.1, 1.8, 1.5]}}, "backward": {"rev-vdW-DF2_zero_point_change_to_the_top_eV": 0.02, "rev-vdW-DF2_prefactor_over_the_top_at_300_°C_per_s": "1.1e+14", "log10_rate_constant_per_s": {"rev-vdW-DF2": [2.8, 4.9, 6.3], "r²SCAN+rVV10": [2.8, 4.8, 6.2], "optB88-vdW": [3.2, 5.2, 6.5], "RPBE": [3.0, 4.6, 5.8], "range": [0.4, 0.6, 0.7], "range_without_RPBE": [0.4, 0.4, 0.3]}}, "from_the_gas": {"about": "Of an ideal gas that is trapped at every collision, and then either leaves or takes this step, on 15 sites a nm².", "collisions_per_site_and_s_at_10_Pa": [7300.0, 6600.0, 6100.0], "log10_chance_per_collision": {"rev-vdW-DF2": [0.0, 0.0, 0.0], "r²SCAN+rVV10": [0.0, 0.0, 0.0], "optB88-vdW": [0.0, 0.0, 0.0], "RPBE": [0.0, -0.4, -1.2], "range": [0.0, 0.4, 1.2], "range_without_RPBE": [0.0, 0.0, 0.0]}}}, "in_rev-vdW-DF2": {"apart": {"AlH2(EtCp)*": "Al to 4 Al and 1 Ni; C to 1 Al (×4); H to 1 Al (×2)", "AlH2*": "Al to 4 Al; H to 1 Al (×2)", "(EtCp)*": "C to 1 Al (×3)"}, "along_the_path": {"before": {"eV_against_the_top_on_the_structures_mesh": -0.03, "parting_Al1–C10_Å": 2.26, "bonded": "Al to 3 Al; C to 1 Al; H to 1 Al"}, "top": {"eV_against_the_top_on_the_structures_mesh": 0.0, "parting_Al1–C10_Å": 2.64, "bonded": "Al to 3 Al; C to 1 Al; H to 1 Al"}, "after": {"eV_against_the_top_on_the_structures_mesh": -0.35, "parting_Al1–C10_Å": 3.91, "bonded": "Al to 4 Al; C to 1 Al (×2); H to 1 Al"}}, "at_the_top": {"bonds_to_the_slab_Å": {"Al1–Al(s)": [2.61, 2.73, 2.86], "C14–Al(s)": [2.15], "H18–Al(s)": [1.74]}, "own_bonds_Å": {"C2–C6": 1.53, "C6–C9": 1.5, "C9–C10": 1.45, "C10–C12": 1.39, "C12–C14": 1.45, "C9–C16": 1.38, "C14–C16": 1.46, "Al1–H18": 1.75, "Al1–H19": 1.6}, "bader_charge_e": -1.35, "bader_charges_e": {"Al1": 0.99, "C2": 0.03, "C6": 0.06, "C9": -0.03, "C10": -0.2, "C12": -0.07, "C14": -0.49, "C16": -0.09}, "work_function_eV": {"clean": 3.87, "with_it": 4.03}, "largest_move_of_a_slab_atom_Å": 0.49, "wavenumbers_cm-1": "74i 34 42 62 70 83 152 166 194 229 239 258 312 394 410 499 591 596 602 622 707 736 750 796 819 858 894 972 986 1017 1036 1050 1061 1169 1171 1205 1243 1274 1321 1355 1358 1366 1400 1413 1441 1449 1522 1811 2853 2918 2929 2986 3003 3014 3071 3095 3098", "structure_Å": "Al1 0.00 0.00 2.07; C2 -4.71 0.63 4.01; H3 -5.08 0.77 2.97; H4 -5.18 -0.29 4.40; H5 -5.07 1.48 4.60; C6 -3.19 0.53 4.04; H7 -2.87 -0.35 3.44; H8 -2.85 0.31 5.07; C9 -2.48 1.75 3.53; C10 -1.04 1.93 3.54; H11 -0.35 1.34 4.16; C12 -0.73 3.14 2.94; H13 0.25 3.60 2.88; C14 -1.96 3.72 2.43; H15 -2.08 4.81 2.42; C16 -3.03 2.84 2.89; H17 -4.09 3.03 2.74; H18 1.32 1.13 1.81; H19 0.39 -0.84 3.37; Al(s) -1.48 0.69 0.02; Al(s) 1.40 1.24 0.08; Al(s) -0.52 -1.91 0.00; Al(s) -1.95 3.39 0.30"}}, "notes": ["No barrier was sought between the gas and its adsorbed state.", "In RPBE the top lies below the reactants or the products, so the barrier is only the rise to the higher of those."], "notes_on_the_results": {"doubts": ["AlH2(EtCp)* has a ring that lies on the slab, and holds its Al by only one carbon, so it's well on the way to splitting."]}, "run_times": ["a search for a fragment's poses with the learned potential PET-MAD (109 atoms): 1,664 s on 16 vCPUs (Intel Xeon).", "a search for a step's saddles with the learned potential PET-MAD (109 atoms): 2,417 s on 16 vCPUs (AMD EPYC).", "rev-vdW-DF2 search for a saddle and its ends in our DFT code, with the learned potential PET-MAD choosing the steps, 2 runs (109 atoms): 1,466 to 6,160 s each on 16 vCPUs (Intel Xeon).", "rev-vdW-DF2 relaxation of a slab in our DFT code (90 atoms): 31 s on 16 vCPUs (AMD EPYC).", "rev-vdW-DF2 single point on a slab in our DFT code, with a search for lower electronic states, 3 runs (90 to 109 atoms): 22 to 587 s each on 16 vCPUs (AMD EPYC, Intel Xeon).", "r²SCAN+rVV10 single point on a slab in our DFT code, with a search for lower electronic states, 2 runs (90 to 109 atoms): 209 to 297 s each on 16 vCPUs (Intel Xeon).", "optB88-vdW single point on a slab in our DFT code, with a search for lower electronic states, 2 runs (90 to 109 atoms): 58 to 123 s each on 16 vCPUs (Intel Xeon).", "RPBE single point on a slab in our DFT code, with a search for lower electronic states, 2 runs (90 to 109 atoms): 76 to 205 s each on 16 vCPUs (Intel Xeon).", "searches for saddles and their ends with a learned potential, and not DFT (109 atoms): 17 s on one shared H100.", "rev-vdW-DF2 force constants of an adsorbate by finite differences in our DFT code, 4 runs (109 atoms): 349 to 1,111 s each on 16 vCPUs (AMD EPYC, Intel Xeon)."]}